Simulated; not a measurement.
{"formula": "C8H2O3Cl2", "space_group": "C2/c", "property": "Bader charges", "method": {"name": "r²SCAN+rVV10, with Bader's analysis of the density", "program": "our DFT code", "known_error": "In our tests on over 100 crystals, our DFT code's and VASP's mean charges of an element differed by 0.01 e in the median, and by about 0.3 e at most, in perchlorates, where our DFT code's match a calculation with all the electrons."}, "notes": ["Sites are numbered by element in the order of the structure's list, and are given only where an element's atoms differ by 0.05 e or more.", "A Bader charge is not an oxidation state: in a salt it's usually smaller, and in an alloy it also counts how the atoms share the space.", "Our own script averages the atoms' charges, and gives any maximum of the density on a bond between two like atoms of a non-metal or metalloid to those atoms.", "The remaining notes are on the crystal's structure and ground state.", "In a crystal of molecules, the gap in r²SCAN+rVV10 was typically 35 to 45% narrower than by G₀W₀ in our tests."], "structure": {"cell": {"a": 11.602, "b": 8.867, "c": 7.182, "beta": 90.82}, "sites": [["C", "8f", 0.0538, 0.2337, 0.2939], ["C", "8f", 0.0557, 0.4998, 0.7908], ["C", "8f", 0.0866, 0.0761, 0.3274], ["C", "8f", 0.1115, 0.3657, 0.3364], ["H", "8f", 0.196, 0.3681, 0.4026], ["O", "4e", 0, -0.0141, 0.25], ["O", "8f", 0.1675, 0.0207, 0.407], ["Cl", "8f", 0.1237, 0.3321, 0.8368]], "relaxed_in": "r²SCAN+rVV10", "starting_structure": "a measured one from the Crystallography Open Database"}, "values": {"mean_charges_e": {"C": 0.44, "H": 0.15, "O": -1.16, "Cl": -0.17}, "charges_of_unlike_sites_e": {"C1": 0.0, "C2": 0.11, "C3": 1.59, "C4": 0.06, "O1": -1.1, "O2": -1.19}, "mean_basin_volumes_Å3": {"C": 8.6, "H": 5.6, "O": 16.7, "Cl": 27.4}}, "ground_state": {"method": "r²SCAN+rVV10", "program": "our DFT code", "energy_above_hull_meV_per_atom": 218, "magnetic_order": "none"}, "notes_on_the_results": {"notes": ["The remaining notes are on the crystal's structure and ground state.", "Its volume ends 8% smaller than in the measured structure from which it began. The calculation leaves out thermal and zero-point expansion."]}, "run_times": {"this_property": ["Our DFT code, r²SCAN+rVV10 single point with Bader charges (30 atoms, 128 k-points): 21 s on 16 vCPUs (AMD EPYC)."]}}